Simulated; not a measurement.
{"formula": "In3CrF6", "space_group": "R-3", "property": "phonon spectrum", "method": {"name": "harmonic phonons by finite displacements in r²SCAN+U", "program": "The DFT code for the forces and phonopy 4.13 for the dynamical matrices, with our own scripts for the force constants, their interpolation and the sums", "known_error": "In our tests of r²SCAN on magnetic insulators, mostly with a U, the highest optical frequency at Γ, without any longitudinal shift, was typically 1% from the measured one and at worst 35% (17 crystals), and the entropy, which lacks the spins' part, up to 22% too low (4). Those tests had phonopy's usual interpolation, and not this one, which hasn't been tested against measurement. It's least sure for the softest sound waves, which it can make too stiff or too soft, and so for the displacements, above all in layers, chains or molecules."}, "notes": ["The force constants are from frozen waves at 4 distinct wavevectors, on a superlattice that is at least 14 Å across. One further wave was calculated apart, and the interpolation doesn't use it.", "The LO–TO splitting is from Born charges and ε∞ found by perturbation theory with PBEsol+U, on the crystal as relaxed in PBEsol+U, with a U of 2.8 eV on Cr, so the longitudinal modes and the highest frequency are less sure than the rest.", "The optical frequencies at Γ are without the shift of the longitudinal modes.", "The sums over the modes are given whether or not the crystal survives to each temperature, and leave out anharmonicity, thermal expansion and the spins' part.", "An instability between the calculated wavevectors could be missed, as could a weak one to a uniform strain.", "The Debye temperature is that of a Debye spectrum with the same mean frequency, and can lie far from the usual one, which rests on the sound waves.", "Wavevectors q are in the reciprocal axes of the conventional cell.", "The remaining notes are on the crystal's structure and ground state.", "In our tests on five chlorides and bromides, the gap in r²SCAN with a U was up to 1.5 eV too narrow. We have tested no fluoride, whose gap may be several eV too narrow.", "r²SCAN+U can choose the wrong magnetic order, or give one to a crystal that really has none."], "caution": "The crystal's structure or ground state is in some doubt; see the notes after the results.", "structure": {"cell": {"a": 8.914, "c": 14.353}, "sites": [["In", "18f", 0.0294, 0.2395, 0.2502], ["Cr", "3a", 0, 0, 0], ["Cr", "3b", 0, 0, 0.5], ["F", "18f", 0.0898, 0.2071, 0.5738], ["F", "18f", 0.0991, 0.8951, 0.9223]], "relaxed_in": "r²SCAN+U (U = 1 eV on Cr)", "starting_structure": "a calculated one from the Alexandria database"}, "values": {"has_imaginary_modes": false, "highest_frequency_cm-1": 515, "optical_frequencies_at_gamma_cm-1": [30, 30, 34, 34, 44, 46, 57, 60, 60, 61, 61, 76, 82, 93, 93, 94, 94, 100, 100, 104, 104, 128, 128, 136, 136, 138, 160, 183, 183, 194, 202, 205, 205, 228, 236, 237, 237, 254, 254, 257, 278, 278, 285, 285, 303, 394, 394, 411, 411, 457, 459, 459, 487, 495, 496, 496, 504], "highest_longitudinal_frequency_at_gamma_cm-1": 514, "frequencies_at_zone_boundary_cm-1": {"q = (1/2, 0, 1/2)": [18, 25, 30, 34, 36, 39, 42, 44, 54, 60, 61, 64, 64, 67, 73, 75, 80, 84, 96, 99, 100, 101, 105, 117, 129, 130, 135, 136, 147, 157, 181, 189, 198, 206, 208, 213, 222, 233, 241, 242, 251, 256, 256, 282, 282, 285, 292, 312, 390, 401, 411, 411, 457, 460, 481, 486, 491, 495, 501, 513], "q = (0, 1/2, 1)": [22, 22, 30, 32, 38, 42, 48, 51, 54, 54, 58, 58, 67, 69, 71, 79, 81, 85, 85, 93, 99, 104, 104, 120, 127, 132, 132, 144, 144, 154, 181, 185, 201, 206, 211, 218, 227, 229, 234, 240, 244, 252, 278, 280, 282, 284, 298, 303, 393, 395, 410, 413, 454, 458, 467, 489, 499, 502, 502, 515], "q = (0, 0, 3/2)": [28, 28, 36, 37, 37, 38, 38, 43, 55, 56, 56, 63, 63, 72, 77, 77, 77, 86, 87, 90, 99, 99, 103, 103, 129, 129, 134, 134, 142, 165, 183, 183, 200, 203, 203, 227, 227, 230, 238, 251, 252, 252, 274, 279, 279, 287, 287, 298, 395, 395, 410, 410, 457, 457, 459, 496, 501, 501, 502, 502]}, "dispersion_cm-1": {"(ζ, 0, 0)": {"ζ = 0": [0, 0, 0, 30, 31, 34, 34, 44, 46, 57, 60, 61, 61, 66, 76, 82, 93, 93, 94, 94, 100, 100, 103, 122, 128, 136, 136, 138, 146, 160, 183, 188, 194, 202, 205, 216, 228, 236, 237, 237, 254, 254, 257, 278, 283, 285, 294, 303, 394, 394, 411, 411, 457, 459, 481, 487, 495, 496, 504, 514], "ζ = 3/4*": [21, 26, 32, 33, 39, 41, 43, 47, 51, 55, 59, 62, 63, 70, 71, 78, 82, 87, 92, 94, 97, 102, 107, 114, 128, 131, 135, 137, 143, 160, 181, 185, 199, 206, 206, 219, 228, 233, 235, 246, 253, 254, 261, 281, 283, 286, 288, 306, 392, 397, 410, 412, 458, 459, 464, 496, 497, 499, 502, 509], "ζ = 3/2": [22, 22, 30, 32, 38, 42, 48, 51, 54, 54, 58, 58, 67, 69, 71, 79, 81, 85, 85, 93, 99, 104, 104, 120, 127, 132, 132, 144, 144, 154, 181, 185, 201, 206, 211, 218, 227, 229, 234, 240, 244, 252, 278, 280, 282, 284, 298, 303, 393, 395, 410, 413, 454, 458, 467, 489, 499, 502, 502, 515]}, "(ζ, ζ, 0)": {"ζ = 0": [0, 0, 0, 30, 31, 34, 34, 44, 46, 57, 60, 61, 61, 66, 76, 82, 93, 93, 94, 94, 100, 100, 103, 122, 128, 136, 136, 138, 146, 160, 183, 188, 194, 202, 205, 216, 228, 236, 237, 237, 254, 254, 257, 278, 283, 285, 294, 303, 394, 394, 411, 411, 457, 459, 481, 487, 495, 496, 504, 514], "ζ = 1/3*": [17, 27, 30, 33, 35, 42, 46, 49, 53, 56, 60, 64, 66, 68, 72, 77, 80, 86, 87, 97, 101, 103, 111, 112, 127, 132, 133, 139, 146, 157, 182, 186, 200, 207, 210, 215, 222, 234, 238, 240, 243, 256, 266, 280, 283, 291, 293, 306, 392, 396, 410, 412, 458, 462, 468, 489, 493, 501, 505, 510], "ζ = 1/2": [22, 22, 30, 32, 38, 42, 48, 51, 54, 54, 58, 58, 67, 69, 71, 79, 81, 85, 85, 93, 99, 104, 104, 120, 127, 132, 132, 144, 144, 154, 181, 185, 201, 206, 211, 218, 227, 229, 234, 240, 244, 252, 278, 280, 282, 284, 298, 303, 393, 395, 410, 413, 454, 458, 467, 489, 499, 502, 502, 515]}, "(0, 0, ζ)": {"ζ = 0": [0, 0, 0, 30, 30, 34, 34, 44, 55, 60, 60, 61, 61, 74, 76, 92, 93, 94, 94, 100, 100, 103, 103, 128, 128, 136, 136, 138, 144, 160, 183, 183, 195, 202, 205, 205, 232, 236, 237, 237, 254, 254, 259, 278, 278, 285, 285, 310, 394, 394, 411, 411, 459, 459, 475, 495, 496, 496, 504, 513], "ζ = 3/4*": [16, 16, 33, 33, 36, 42, 42, 44, 53, 57, 57, 60, 60, 69, 75, 83, 87, 87, 95, 95, 95, 108, 108, 123, 129, 129, 137, 137, 141, 162, 182, 182, 197, 203, 203, 214, 233, 236, 236, 250, 250, 250, 258, 282, 282, 285, 285, 308, 393, 393, 411, 411, 458, 458, 466, 497, 498, 498, 502, 509], "ζ = 3/2": [28, 28, 36, 37, 37, 38, 38, 43, 55, 56, 56, 63, 63, 72, 77, 77, 77, 86, 87, 90, 99, 99, 103, 103, 129, 129, 134, 134, 142, 165, 183, 183, 200, 203, 203, 227, 227, 230, 238, 251, 252, 252, 274, 279, 279, 287, 287, 298, 395, 395, 410, 410, 457, 457, 459, 496, 501, 501, 502, 502]}}, "density_of_states": {"bin_width_cm-1": 40, "percent_of_modes": [9, 18, 13, 10, 5, 10, 7, 8, 0, 3, 3, 5, 8]}, "mean_frequency_cm-1": 204, "mean_frequency_by_element_cm-1": {"In": 71, "Cr": 326, "F": 250}, "debye_temperature_of_the_mean_frequency_K": 391, "widest_gap_cm-1": 78, "branch_groups": [{"branches": 29, "range_cm-1": [0, 147], "kinetic_energy_percent": {"In": 60, "F": 34}}, {"branches": 1, "range_cm-1": [154, 165], "kinetic_energy_percent": {"F": 75, "In": 22}}, {"branches": 18, "range_cm-1": [180, 312], "kinetic_energy_percent": {"F": 91}}, {"branches": 2, "range_cm-1": [390, 401], "kinetic_energy_percent": {"F": 99}}, {"branches": 2, "range_cm-1": [409, 413], "kinetic_energy_percent": {"F": 100}}, {"branches": 8, "range_cm-1": [454, 515], "kinetic_energy_percent": {"F": 61, "Cr": 39}}], "zero_point_energy_meV_per_atom": 37.9, "vibrational_free_energy_meV_per_atom": {"50 K": 37, "100 K": 31, "200 K": 10, "298 K": -22, "600 K": -160, "1000 K": -401}, "vibrational_entropy_J_per_K_mol_atoms": {"50 K": 6.6, "100 K": 14.5, "200 K": 26.5, "298 K": 35.0, "600 K": 51.4, "1000 K": 63.9}, "isochoric_heat_capacity_J_per_K_mol_atoms": {"50 K": 8.6, "100 K": 14.3, "200 K": 20.1, "298 K": 22.3, "600 K": 24.2, "1000 K": 24.7}, "isochoric_specific_heat_at_298_K_J_per_g_K": 0.438, "mean_on_site_force_constant_N_per_m": {"In": 48, "Cr": 419, "F": 90}, "rms_displacement_along_one_axis_at_298_K_Å": {"In": 0.186, "Cr": 0.124, "F": 0.167}, "rms_displacement_along_one_axis_at_0_K_Å": {"In": 0.054, "Cr": 0.045, "F": 0.073}, "rms_displacement_by_axis_at_298_K_Å": {"In": {"c": 0.235, "perpendicular to c": 0.156}, "Cr": {"c": 0.143, "perpendicular to c": 0.114}, "F": {"c": 0.19, "perpendicular to c": 0.153}}}, "ground_state": {"method": "r²SCAN+U", "program": "dft", "energy_above_hull_meV_per_atom": 20, "magnetic_order": "ferromagnetic", "kind_of_order_is_decided_in_this_method": false}, "notes_on_the_results": {"notes": ["For the interpolation, each force constant, apart from the dipoles' part, which is summed by Ewald's method, is shared among its pair's periodic images, with weights that fall as the seventh power of their distance, and the shares are then adjusted to meet Born and Huang's conditions of rotational invariance and zero stress. That leaves the modes at the superlattice's own wavevectors as they were calculated.", "Calculated apart, the lowest mode is 9 cm⁻¹ at q = (0, 0, 1/2), where the interpolation gives 12.", "The zone's boundary is listed only where a wave doubles the cell. The softest mode there has 91% of its kinetic energy on In, and moves the atoms mostly along c. In moves furthest.", "The forces are those of its calculated ferromagnetic order at 0 K.", "The dispersion's lines are in the reciprocal axes of the conventional cell, and run from Γ up to the wave that doubles the primitive cell. A point with * is interpolated, which is least sure for the lowest branches, and can make a real mode imaginary, or an imaginary one real. At ζ = 0 the longitudinal modes have their shift for that direction.", "The remaining notes are on the crystal's structure and ground state.", "The magnetic order is undecided, since the lowest states are too close to rank with confidence.", "The gap depends on the order: in r²SCAN+U and on the same k-points, another state, with opposed spins and no net moment, has a gap that is 0.18 eV wider."]}, "run_times": {"this_property": ["r²SCAN+U single point, 107 runs (spin-polarised): from 26 s (20 atoms, 72 k-points) to 4.2 min (120 atoms, 12 k-points) on 16 vCPUs (AMD EPYC), summing to 2.1 h.", "PBEsol+U single point (20 atoms, 32 k-points, spin-polarised): 13 s on 4 vCPUs (AMD EPYC).", "PBEsol+U relaxation, 2 runs (20 atoms, spin-polarised): 12 s (32 k-points, 8 steps) and 15 s (162 k-points, 2 steps) on 16 vCPUs (AMD EPYC).", "PBEsol+U single point with band energies, 3 runs (20 atoms, 162 k-points, spin-polarised): from 13 s (bands at 15 k-points) to 18 s (bands at 52 k-points) on 16 vCPUs (AMD EPYC), summing to 46 s.", "PBEsol+U DFPT permittivity and Born charges with their ground state (20 atoms, 81 k-points, further k-points of its own for the field's response, spin-polarised): 71 s on 16 vCPUs (AMD EPYC).", "phonopy, phonon spectrum and thermal properties from given force constants (20 atoms): 5 s on 4 vCPUs (AMD EPYC).", "phonopy, phonon spectrum and thermal properties from given force constants (20 atoms): 21 s on 1 vCPU (Intel Xeon).", "phonopy, phonon density of states from given force constants (20 atoms): 6 s on 1 vCPU (Intel Xeon).", "phonopy, phonon dispersion from given force constants (20 atoms): 1 s on 1 vCPU (Intel Xeon).", "Together these used 34 vCPU-hours."]}}